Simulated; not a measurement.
{"formula": "Pd8Bi4S", "space_group": "Pmm2", "property": "orbital make-up of the electronic states", "method": {"name": "r²SCAN, with Löwdin's projections of the states", "program": "our DFT code", "known_error": "In our tests on 61 crystals, our DFT code and VASP agreed within 0.05 eV on a centre and 1 point on a share nine times in ten, but another choice of orbitals often changes a share by 10 to 60% of itself, and typically moves a centre by 0.1 eV, or by 0.3 for an early metal's d and 0.7 for a metal's p."}, "notes": ["Our DFT code projects the states on free atoms' orbitals, made orthogonal by Löwdin's method, and our own script averages over energy, so counts and shares are approximate.", "A shell's centre is the mean energy of the middle 80% of its filled states, over all its element's atoms, and its marks are the means around their 10% and 90% points. Its count includes its share of the bonds, so a formally empty shell has one too.", "Energies are from the Fermi level, and states are counted down to −12 eV, or −17 for Bi 6s, Bi 6p and S 3p. A shell may have gaps between its marks, so its centre is a mean and needn't be a level. Weight in a distant band can pull a mark far out, and the centre too.", "Densities of states are of both spins, and are converged to about 5%, except beside narrow peaks and in dips. Those at the Fermi level are averaged over about 0.1 eV, so beside a steep edge they take in its tail.", "The rest of the states lies in shells that aren't named, such as most elements' outer s, or in no orbital, as between the atoms. Most metals' empty p shells aren't projected on, so their neighbours' counts and shares take in part of that weight.", "These states are calculated without spin–orbit coupling, which would split Bi 6p."], "structure": {"cell": {"a": 3.729, "b": 4.408, "c": 15.038}, "sites": [["Pd", "1a", 0, 0, 0], ["Pd", "1a", 0, 0, 0.3058], ["Pd", "1b", 0, 0.5, 0.1215], ["Pd", "1b", 0, 0.5, 0.7785], ["Pd", "1c", 0.5, 0, 0.4555], ["Pd", "1c", 0.5, 0, 0.7424], ["Pd", "1d", 0.5, 0.5, 0.275], ["Pd", "1d", 0.5, 0.5, 0.613], ["Bi", "1a", 0, 0, 0.6049], ["Bi", "1b", 0, 0.5, 0.4184], ["Bi", "1c", 0.5, 0, 0.1605], ["Bi", "1d", 0.5, 0.5, 0.9691], ["S", "1a", 0, 0, 0.8407]], "relaxed_in": "r²SCAN", "starting_structure": "a calculated one from the Alexandria database"}, "values": {"filled_shells": {"Pd 4d": {"electrons_per_atom": 9.3, "centre_eV": -2.76, "lower_mark_eV": -4.6, "upper_mark_eV": -1.3}, "Bi 6s": {"electrons_per_atom": 1.8, "centre_eV": -11.03, "lower_mark_eV": -12.4, "upper_mark_eV": -3.4}, "Bi 6p": {"electrons_per_atom": 3.0, "centre_eV": -3.71, "lower_mark_eV": -5.9, "upper_mark_eV": -0.6}, "S 3p": {"electrons_per_atom": 4.4, "centre_eV": -4.96, "lower_mark_eV": -6.7, "upper_mark_eV": -0.7}}, "states_at_the_fermi_level_per_eV_per_atom": 0.5, "mean_states_per_eV_per_atom_in_ranges_from_the_fermi_level": {"−1.5 to 0 eV": 0.67, "−0.3 to 0 eV": 0.54, "0 to 0.3 eV": 0.47, "0 to 1.5 eV": 0.4}, "shares_at_the_fermi_level_percent": {"Pd 4d": 45, "Bi 6p": 29, "S 3p": 13, "Bi 6s": 4, "the rest": 9}, "states_at_the_fermi_level_per_eV_per_atom_of_its_element": {"Pd 4d": 0.36, "Bi 6s": 0.058, "Bi 6p": 0.47, "S 3p": 0.86}}, "ground_state": {"method": "r²SCAN", "program": "our DFT code", "energy_above_hull_meV_per_atom": 105, "magnetic_order": "none"}, "notes_on_the_results": {"notes": ["Within 1.5 eV of the Fermi level the density of states, per eV and atom and averaged over about 0.1 eV, is highest (1.79) at the lower end of that range. Within 1.5 eV of the Fermi level it is lowest (0.29) at +1.45 eV."]}, "run_times": {"this_property": ["Our DFT code, r²SCAN single point with density of states (13 atoms, 240 k-points, 1,350-point k-mesh for the density of states): 2.5 min on 16 vCPUs (Intel Xeon)."]}}